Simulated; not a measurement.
{"material": "amorphous As₄₇Te₃₁Se₂₂", "family": "selector and phase-change alloys", "design": {"base": "As", "second": "Se", "second_percent": 22, "third": "Te", "third_percent": 31, "fourth": null, "fourth_percent": 0}, "nominal_atomic_percent": {"As": 47.0, "Se": 22.0, "Te": 31.0}, "method": "One cell of this glass, which learned potentials quenched from the melt and DFT then relaxed. One cell's values scatter about the glass's. The melts were cooled under a load, which was chosen to bring six trial glasses near their measured densities. So fast a quench leaves more disorder than a real glass has, and the composition may really crystallise or unmix. VASP then calculated the cells in r²SCAN+rVV10 at one k-point, without spin. A cell counts as relaxed if no force is over 0.15 eV/Å. A learned potential proposes how the ions follow a strain or a field, and directions in which it slides are pinned. That can leave one cell's modulus a fifth too high. The moduli are Voigt's averages, an upper bound. Neighbours are counted within 0.4 Å of the sum of their covalent radii but not across four-membered rings, and their means are over the atoms. The mean bond length averages each kind of bond's median. The formation energy is from the elements' crystals and molecules, whose runs had their own cutoff and k-meshes, with no correction. The electrons' responses are plain r²SCAN's. The spectrum is of independent electrons on a finer mesh, with the empty bands raised by HSE06's shift. Tauc's line is fitted where α is 100,000 to 400,000 per cm. The index is at 1550 nm, from that spectrum alone. The index leaves out the defects' absorption, below the Tauc gap or under 0.25 eV in r²SCAN. A nearly gapless cell's index can be a fifth from the others'.", "check_against_measurements": {"summary": "Against measurements on chalcogenide films and glasses, this method's mean error, and its root-mean-square error in a change, were: density 3% low and 4% (32 cases, and 1 with no value); Young's modulus 14% low and 20% (32 cases); index 7% high and 11% (18 cases); dielectric constant κ 4% high and 24% (8 cases, and 2 with no value); Tauc gap 22% low and 29% (27 cases). Over amorphous materials of all sorts, they were 1% high and 2% for 50 bond lengths, and 1% high and 13% for 53 coordination numbers. Between like materials the Tauc gap did no better than predicting no change. There were too few cases to judge dielectric constant κ. No formation energy or thermal conductivity was compared.", "properties": {"density": {"bar": "met", "least_change_taken_as_resolved": "10%"}, "Young's modulus": {"bar": "missed, with an error in a change of 20%, against a bar of 13% and 44% for predicting no change", "least_change_taken_as_resolved": "22%"}, "refractive index": {"bar": "missed, with an error in a change of 11%, against a bar of 3.5% and 22% for predicting no change", "least_change_taken_as_resolved": "13%"}, "mean bond length": {"bar": "missed, with an error in a change of 2.7% among films, against a bar of 2% and 22% for predicting no change", "least_change_taken_as_resolved": "4%"}, "mean coordination number": {"bar": "missed, with an error in a change of 13% (15% among films), against a bar of 10% and 69% for predicting no change", "least_change_taken_as_resolved": "17%"}}, "failed": {"Tauc gap, between like materials": "an error in a change of 29%, against a bar of 9% and 24% for predicting no change"}}, "atoms_in_the_cell": {"As": 46, "Se": 22, "Te": 31}, "density_g_per_cm3": 5.062, "youngs_modulus_gpa": 17.245, "mean_coordination": 2.485, "mean_bond_length_angstrom": 2.553, "formation_energy_ev_per_atom": 0.053, "refractive_index": 3.618, "tauc_gap_ev": 1.033, "bulk_modulus_gpa": 16.09, "shear_modulus_gpa": 6.525, "electronic_dielectric_constant": 11.702, "hse06_gap_between_levels_at_gamma_ev": 1.12, "failures": [], "structure_from_the_learned_potential": {"cubic_cell_side_angstrom": 14.341, "positions_angstrom": {"As": [[0.265, 10.105, 8.16], [3.003, 3.504, 4.252], [12.81, 4.639, 5.74], [4.57, 2.219, 7.364], [8.095, 10.981, 11.822], [10.654, 3.86, 6.578], [9.391, 8.478, 5.234], [13.339, 1.23, 11.782], [11.448, 3.174, 8.809], [1.069, 12.735, 11.02], [4.275, 0.322, 10.485], [11.534, 12.581, 11.746], [13.99, 2.512, 6.028], [9.828, 1.341, 9.036], [7.876, 8.656, 1.781], [7.525, 0.854, 5.731], [7.949, 13.326, 4.159], [3.886, 6.631, 2.165], [6.478, 11.609, 5.259], [4.224, 0.415, 12.993], [6.786, 9.74, 8.903], [5.663, 9.304, 13.83], [12.499, 1.474, 1.316], [7.497, 1.792, 1.815], [11.2, 6.709, 0.846], [12.453, 9.493, 7.006], [11.563, 6.995, 8.721], [8.351, 7.505, 11.224], [12.763, 3.802, 0.396], [5.645, 3.105, 0.773], [5.009, 6.405, 12.753], [13.18, 11.728, 3.989], [1.487, 5.647, 11.58], [2.115, 5.338, 0.897], [2.809, 11.792, 14.154], [13.936, 8.928, 10.225], [10.371, 12.649, 9.582], [2.176, 7.916, 3.504], [4.569, 1.665, 4.912], [12.307, 9.479, 3.377], [12.677, 1.019, 4.524], [7.887, 6.393, 2.77], [3.466, 9.567, 0.623], [2.753, 13.152, 6.906], [2.442, 2.132, 12.854], [3.55, 12.134, 3.473]], "Se": [[13.182, 3.547, 12.37], [9.583, 8.334, 0.134], [9.965, 11.56, 13.235], [4.891, 8.566, 11.664], [2.243, 1.585, 10.353], [0.031, 1.345, 2.807], [8.921, 10.028, 3.442], [4.784, 5.01, 3.655], [11.821, 11.617, 5.987], [7.368, 7.41, 8.995], [2.114, 7.271, 5.887], [7.281, 5.623, 12.279], [1.756, 12.366, 1.871], [4.635, 10.092, 2.667], [13.233, 1.72, 8.178], [9.864, 5.982, 7.341], [2.502, 0.371, 5.052], [6.11, 1.903, 13.036], [11.164, 0.526, 12.514], [1.898, 7.045, 13.537], [13.546, 8.315, 5.048], [11.158, 2.363, 3.228]], "Te": [[0.772, 10.465, 12.359], [8.38, 10.757, 6.973], [10.178, 4.299, 0.287], [13.785, 9.076, 1.208], [13.933, 12.521, 8.831], [7.038, 7.234, 5.103], [12.304, 7.303, 12.625], [6.187, 11.806, 13.442], [10.577, 5.852, 11.06], [0.33, 6.163, 2.669], [4.255, 6.706, 7.168], [4.57, 9.536, 7.545], [2.722, 4.021, 6.976], [5.398, 12.973, 7.251], [3.459, 1.929, 1.519], [3.482, 12.129, 10.257], [0.559, 0.491, 13.806], [9.935, 0.383, 6.572], [6.163, 13.954, 2.364], [2.094, 11.08, 5.431], [1.82, 7.587, 9.882], [10.542, 10.057, 9.482], [11.363, 12.677, 2.341], [7.76, 2.817, 9.719], [7.92, 13.151, 10.417], [13.055, 11.705, 0.319], [13.738, 5.72, 7.957], [7.566, 2.988, 4.169], [3.93, 4.765, 11.023], [10.334, 6.349, 3.602], [6.61, 3.908, 7.49]]}}, "structure_relaxed_by_dft": {"cubic_cell_side_angstrom": 14.419, "positions_angstrom": {"As": [[0.248, 10.248, 8.085], [3.134, 3.381, 4.277], [12.859, 5.071, 5.893], [4.788, 2.135, 7.39], [8.479, 11.051, 12.031], [10.895, 3.834, 6.684], [9.375, 8.219, 5.281], [13.278, 1.583, 11.777], [11.843, 3.173, 8.847], [0.616, 12.917, 10.831], [4.086, 0.177, 10.462], [11.553, 13.176, 11.943], [14.294, 3.046, 5.918], [10.278, 1.201, 8.931], [7.601, 8.138, 1.968], [7.796, 0.589, 5.88], [8.213, 13.085, 4.369], [3.937, 6.539, 2.222], [6.514, 11.446, 5.409], [4.099, 0.382, 13.014], [6.623, 9.745, 9.004], [5.859, 9.505, 14.06], [12.66, 1.721, 1.222], [7.82, 1.539, 1.826], [11.148, 7.071, 0.682], [12.598, 9.402, 6.924], [11.25, 7.154, 8.802], [8.185, 7.41, 11.298], [12.967, 4.06, 0.367], [5.928, 2.864, 0.728], [5.258, 6.179, 12.941], [12.922, 12.058, 4.078], [1.633, 5.914, 11.517], [2.135, 5.295, 0.91], [2.93, 11.515, 14.113], [14.096, 8.964, 10.173], [10.293, 12.902, 9.764], [2.251, 7.808, 3.606], [4.617, 1.449, 4.94], [12.21, 9.768, 3.439], [12.989, 1.432, 4.519], [8.129, 5.893, 2.887], [3.644, 9.396, 0.812], [2.611, 13.156, 6.814], [2.398, 2.189, 12.836], [3.755, 12.189, 3.52]], "Se": [[13.47, 3.877, 12.411], [9.129, 8.28, 0.099], [10.154, 11.987, 13.484], [5.364, 8.394, 11.941], [2.158, 1.594, 10.376], [0.148, 1.399, 2.652], [8.721, 9.678, 3.459], [4.923, 4.852, 3.623], [11.596, 11.467, 6.094], [7.334, 7.403, 9.002], [2.105, 7.12, 5.974], [7.404, 5.301, 12.146], [2.311, 12.7, 1.634], [4.878, 10.202, 2.731], [13.721, 1.934, 7.989], [9.7, 5.687, 7.627], [2.373, 0.373, 5.039], [6.086, 1.745, 12.974], [11.045, 1.09, 12.524], [2.056, 7.05, 13.626], [13.649, 8.522, 4.951], [11.43, 2.696, 3.183]], "Te": [[14.183, 10.773, 12.068], [8.322, 10.814, 7.262], [10.383, 4.56, 0.204], [13.66, 9.542, 1.216], [13.6, 12.55, 8.618], [7.108, 6.806, 5.15], [12.128, 7.777, 12.718], [5.456, 12.038, 13.487], [10.645, 5.975, 11.16], [0.355, 6.192, 2.64], [4.253, 6.616, 7.262], [4.572, 9.526, 7.387], [2.888, 3.885, 6.976], [5.284, 13.063, 7.133], [3.678, 1.85, 1.466], [3.025, 12.162, 10.189], [0.444, 0.615, 13.731], [10.343, 0.327, 6.449], [6.779, 13.594, 2.234], [2.03, 11.119, 5.264], [2.134, 8.082, 10.147], [10.16, 10.211, 10.129], [10.949, 12.816, 2.492], [7.968, 2.223, 9.599], [7.819, 13.202, 10.697], [13.221, 12.327, 0.923], [13.592, 6.094, 8.24], [7.587, 2.65, 4.233], [4.027, 4.884, 11.056], [10.546, 6.321, 3.757], [6.853, 3.813, 7.61]]}}, "run_times": ["melt and quench on a learned NEP in LAMMPS, and an anneal on PET-MAD-S 1.6, 6 runs (99 to 101 atoms): 1,019 to 1,136 s each on 4 vCPUs (AMD EPYC).", "r²SCAN+rVV10 relaxation in VASP, 6 runs (99 to 101 atoms): 619 to 2,811 s each on 16 vCPUs (AMD EPYC, Intel Xeon).", "r²SCAN response to a field in VASP, 2 runs (99 to 101 atoms): 2,340 to 8,914 s each on 16 vCPUs (AMD EPYC).", "r²SCAN+rVV10 force constants in VASP, 2 runs (99 to 101 atoms): 684 to 787 s each on 16 vCPUs (AMD EPYC).", "r²SCAN+rVV10 elastic constants in VASP, 6 runs (99 to 101 atoms): 851 to 1,628 s each on 16 vCPUs (AMD EPYC).", "HSE06 levels in VASP, 4 runs (99 to 101 atoms): 153 to 280 s each on 16 vCPUs (AMD EPYC, Intel Xeon).", "r²SCAN optical spectrum in VASP, 4 runs (99 to 101 atoms): 415 to 1,018 s each on 16 vCPUs (AMD EPYC).", "r²SCAN response to a field in VASP, with no result, 2 runs: 186 to 7,729 s each on 16 vCPUs (AMD EPYC)."]}